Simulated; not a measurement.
{"formula": "PtCu6Au", "space_group": "P4/mmm", "property": "plasma frequency and Fermi velocity", "method": {"name": "r²SCAN", "program": "Our DFT code and BoltzTraP2 26.3.1", "known_error": "In our tests on 28 metals, its plasma frequencies missed the measured ones by 13% in the median and were mostly too high, most of all in the magnets Fe and FeSn, at 1.7 and 2.6 times the measured."}, "notes": ["BoltzTraP2 interpolated the bands from 476 irreducible k-points. The sums over the Fermi surface are at 300 K, without spin–orbit coupling. The plasma frequency is Drude's, unscreened. All electrons are taken to have one mean free path λ, which isn't calculated. Correlations that make electrons heavier are left out."], "values": {"plasma_frequency_eV": 6.29, "rms_fermi_velocity_1e5_m_per_s": 9.19, "resistivity_times_mean_free_path_1e-16_ohm_m2": 11.9, "lowest_plasma_frequency_eV": 6.23, "highest_plasma_frequency_eV": 6.32, "resistivity_times_mean_free_path_along_best_axis_1e-16_ohm_m2": 11.8, "resistivity_times_mean_free_path_along_worst_axis_1e-16_ohm_m2": 12.1}, "structure": {"cell": {"a": 3.714, "c": 7.39}, "sites": [["Pt", "1a", 0, 0, 0], ["Cu", "1c", 0.5, 0.5, 0], ["Cu", "1d", 0.5, 0.5, 0.5], ["Cu", "4i", 0, 0.5, 0.2456], ["Au", "1b", 0, 0, 0.5]], "relaxed_in": "r²SCAN", "starting_structure": "a calculated one from the Alexandria database"}, "ground_state": {"method": "r²SCAN", "program": "our DFT code", "energy_above_hull_meV_per_atom": 0, "magnetic_order": "none"}, "repeats": [{"of": "a sum over the Fermi surface", "report": ["Fermi surface at 300 K, on the structure that our DFT code relaxed, by BoltzTraP2 on VASP's bands in r²SCAN without spin–orbit coupling.", "The plasma frequency is 6.33 eV in the ab plane and 6.24 along c, with a root mean square of 6.30. The root-mean-square velocity is 9.21 × 10⁵ m/s. On its own k-mesh and at 300 K, this sum has 0.23 states per eV and atom at the Fermi level.", "With one mean free path for all electrons, the resistivity times that path is 11.8 × 10⁻¹⁶ Ω m² in the ab plane and 12.1 along c, with a harmonic mean of 11.9.", "Each run chooses its own uniform k-mesh, which here has 5,408 points, so part of any difference from another run may be the mesh's."], "run_times": {"this_calculation": ["BoltzTraP2, band interpolation and Boltzmann transport, 3 runs (8 atoms, 7 bands): from 15 s (90 irreducible k-points) to 19 s (476 irreducible k-points) on 4 vCPUs (AMD EPYC), summing to 52 s."]}}], "notes_on_the_results": {"notes": ["The plasma frequency is 6.32 eV in the ab plane and 6.23 along c, with a root mean square of 6.29. On their own k-mesh, these sums have 0.23 states per eV and atom at the Fermi level.", "The resistivity times λ is 11.8 × 10⁻¹⁶ Ω m² in the ab plane and 12.1 along c, with a harmonic mean of 11.9."]}, "run_times": {"this_property": ["Our DFT code, r²SCAN single point with band energies, 2 runs (8 atoms, 432 k-points): 18 s (bands at 90 k-points) and 25 s (bands at 195 k-points) on 4 vCPUs (AMD EPYC).", "Our DFT code, r²SCAN single point with band energies, 3 runs (8 atoms, 432 k-points): from 8 s (bands at 320 k-points) to 15 s (bands at 476 k-points) on 16 vCPUs (AMD EPYC), summing to 34 s.", "BoltzTraP2, band interpolation and Boltzmann transport, 3 runs (8 atoms, 7 bands): from 18 s (90 irreducible k-points) to 19 s (476 irreducible k-points) on 4 vCPUs (AMD EPYC), summing to 55 s.", "Together these used 16 vCPU-minutes."]}}